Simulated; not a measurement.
{"material": "La₅Si₃ on CdS(10-10)", "family": "metallic compounds on III–V and II–VI semiconductors", "design": {"semiconductor": "CdS", "face": "(10-10)", "contact": "La5Si3"}, "name": "La₅Si₃ on CdS(10-10)", "semiconductor": "CdS", "semiconductor_face": "(10-10)", "contact": "La5Si3", "contact_structure": "relaxed from COD 1531377", "contact_space_group": "I4/mcm", "spin": "none, so any magnetic order is left out", "terminating_element": null, "segregated_element": null, "method": "Periodic cells of alternating semiconductor and contact, each with two interfaces and its own orientation of the contact, which takes the strain. The learned potential PET-MAD chose each cell's endings and arrangement. Our DFT code then relaxed all but the semiconductor's middle in r²SCAN (PAW, 480 eV). A barrier joins r²SCAN's Fermi level to the bulk's HSE06 band edges through the electrostatic potential in that middle, with spin–orbit coupling in the valence edge. It and the interface energy are means of the cell's two interfaces. The interface energy is against the bulk semiconductor and the strained contact, whose strain energy is the learned potential's, at the chemical potentials given, which are in the middle of any range that is left free, and against the pure element for any added atoms. That with no reservoir has each cell at the potentials that favour it least, of those that the two crystals allow. A relaxation has settled once its forces are under 0.12 eV/Å and the next step promises under 0.03 eV, or once they are under 0.35 eV/Å and two steps have gained under 0.03 eV.", "check_against_measurements": {"summary": "This method failed its comparison with measurements on such contacts. Against 47 published barriers of cleanly laid contacts on III–V crystals, nearly all pure metals and two on an antimony-covered face, it was 0.30 eV off (root mean square), and 0.19 eV too low on average. The difference between two contacts on one crystal was 0.22 eV off, which is worse than the 0.17 eV of predicting none, though the difference between two semiconductors under one metal did beat that. These compounds, the ordered alloys and interface energies are unchecked. So these values are this method's, and aren't known to be a real contact's.", "properties": {}}, "notes": ["every interface is clean and at 0 K; the search lets the outer 3 to 4 Å of each crystal mix, which for a reactive metal can take up most or all of the contact, as that may be only 11 Å thick", "the search is short and can miss the lowest arrangement, and the barriers have no image lowering or band bending", "the k-mesh is shifted to leave out the zone's centre, so states at a band's very edge aren't sampled; a negative barrier means that the Fermi level lies in the band, and its size is rough", "VASP supplied the band edges' small steps from the k-mesh to the true extrema, and the spin–orbit shift", "the comparison with measurements above has no II–VI crystal; in a separate one, electron barriers on ZnS, ZnTe and CdTe were nearly 0.4 eV too low"], "caution": "Some of these results are doubtful; see the notes after them.", "electron_barrier_eV": -0.15, "hole_barrier_eV": 2.32, "hse06_band_gap_eV": 2.16, "interface_energy_J_per_m2": -2.01, "interface_energy_with_no_reservoir_J_per_m2": -1.52, "values_are": "means over the cells", "cells_without_a_result": 0, "barrier_standard_error_eV": 0.16, "barrier_standard_error_is": "from the difference between a cell's two interfaces", "chemical_potentials_against_the_elements_eV": {"Cd": -0.81, "S": -0.81, "La": -0.54, "Si": -0.9}, "cells": [{"contact_face": "(100)", "contact_strains_percent": [3.5, -2.2], "area_angstrom2": 113.1, "formula": "Cd58La37S62Si18", "electron_barrier_eV": -0.04, "hole_barrier_eV": 2.2, "interface_energy_J_per_m2": -2.19, "rough_electron_barriers_at_the_semiconductors_upper_and_lower_faces_from_the_field_in_its_middle_eV": [0.31, -0.38], "depth_of_the_deepest_atom_whose_bonding_differs_from_the_bulks_angstrom": 3.6, "k_mesh": [4, 2, 1], "largest_force_eV_per_angstrom": 0.053, "relaxation_settled": true, "thickest_mixed_layer_angstrom": 6.9, "contact_atoms": 55, "contact_atoms_over_3.6_angstrom_from_the_semiconductors": 16, "structure_from_the_learned_potential": {"lattice_angstrom": [[8.341, 0.0, 0.0], [0.0, 13.555, 0.0], [0.11, -0.285, 41.175]], "species": ["Si", "Si", "Cd", "S", "Si", "La", "Cd", "Si", "La", "La", "La", "La", "S", "S", "S", "S", "S", "S", "La", "S", "La", "La", "S", "S", "La", "Cd", "Cd", "Cd", "Cd", "S", "S", "S", "Cd", "Cd", "Cd", "Cd", "S", "Cd", "S", "Cd", "S", "Cd", "S", "Cd", "S", "Cd", "S", "Cd", "S", "Cd", "S", "Cd", "S", "Cd", "S", "Cd", "S", "Cd", "S", "Cd", "S", "Cd", "S", "Cd", "S", "Cd", "S", "Cd", "S", "Cd", "S", "Cd", "S", "Cd", "S", "Cd", "S", "Cd", "S", "Cd", "S", "Cd", "S", "Cd", "S", "Cd", "S", "Cd", "S", "Cd", "S", "Cd", "S", "Cd", "S", "Cd", "S", "Cd", "S", "Cd", "S", "Cd", "Cd", "S", "S", "S", "Cd", "S", "Cd", "Cd", "Cd", "S", "S", "S", "La", "Cd", "Cd", "Cd", "S", "La", "La", "S", "S", "Cd", "La", "S", "Cd", "Cd", "S", "La", "La", "S", "S", "S", "S", "La", "Cd", "La", "Cd", "La", "Cd", "Si", "Cd", "Si", "La", "Si", "Si", "Si", "Si", "La", "La", "La", "La", "La", "La", "La", "La", "Si", "Si", "La", "Si", "Si", "La", "Si", "Si", "La", "La", "La", "La", "La", "La", "La", "La", "Si", "Si"], "cartesian_positions_angstrom": [[2.17, 8.556, -16.053], [2.313, 1.814, -15.916], [5.012, 2.712, -15.136], [6.232, 8.199, -14.998], [5.201, 11.881, -14.883], [2.604, 5.184, -14.972], [6.939, 0.546, -14.839], [0.873, 2.669, -14.246], [8.109, 10.126, -14.042], [6.845, 5.575, -13.697], [3.944, 8.846, -13.384], [2.824, 0.12, -13.366], [0.921, 7.02, -13.219], [0.085, 12.89, -13.064], [4.242, 6.086, -12.818], [2.411, 3.044, -12.634], [2.23, 10.66, -12.056], [6.214, 10.171, -11.792], [8.196, 1.744, -11.511], [7.502, 4.413, -11.21], [1.921, 5.396, -11.015], [8.342, 11.634, -10.364], [2.115, 0.188, -10.351], [6.146, 0.115, -10.331], [4.234, 11.497, -10.107], [1.543, 8.606, -10.076], [7.051, 8.361, -10.059], [5.147, 4.878, -9.982], [4.264, 7.586, -9.904], [2.022, 4.212, -8.111], [2.123, 10.968, -8.029], [6.288, 10.995, -7.957], [6.345, 6.772, -7.802], [2.152, 6.761, -7.837], [6.244, 0.139, -7.753], [2.109, 0.086, -7.755], [6.243, 4.215, -7.681], [4.199, 10.132, -6.565], [4.215, 7.617, -6.588], [4.051, 3.534, -6.652], [4.159, 0.906, -6.614], [0.021, 10.14, -6.578], [0.083, 7.621, -6.586], [0.076, 3.498, -6.638], [0.021, 0.876, -6.642], [0.0, 0.003, -4.214], [0.0, 11.004, -4.214], [0.0, 6.781, -4.214], [0.0, 4.226, -4.214], [4.17, 0.003, -4.214], [4.17, 11.004, -4.214], [4.17, 6.781, -4.214], [4.17, 4.226, -4.214], [6.256, 10.169, -3.01], [6.256, 7.615, -3.01], [6.256, 3.392, -3.01], [6.256, 0.837, -3.01], [2.085, 10.169, -3.01], [2.085, 7.615, -3.01], [2.085, 3.392, -3.01], [2.085, 0.837, -3.01], [2.085, 0.003, -0.602], [2.085, 11.004, -0.602], [2.085, 6.781, -0.602], [2.085, 4.226, -0.602], [6.256, 0.003, -0.602], [6.256, 11.004, -0.602], [6.256, 6.781, -0.602], [6.256, 4.226, -0.602], [0.0, 10.169, 0.602], [0.0, 7.615, 0.602], [0.0, 3.392, 0.602], [0.0, 0.837, 0.602], [4.17, 10.169, 0.602], [4.17, 7.615, 0.602], [4.17, 3.392, 0.602], [4.17, 0.837, 0.602], [4.17, 0.003, 3.01], [4.17, 11.004, 3.01], [4.17, 6.781, 3.01], [4.17, 4.226, 3.01], [0.0, 0.003, 3.01], [0.0, 11.004, 3.01], [0.0, 6.781, 3.01], [0.0, 4.226, 3.01], [2.085, 10.169, 4.214], [2.085, 7.615, 4.214], [2.085, 3.392, 4.214], [2.085, 0.837, 4.214], [6.256, 10.169, 4.214], [6.256, 7.615, 4.214], [6.256, 3.392, 4.214], [6.256, 0.837, 4.214], [6.189, -0.115, 6.563], [6.32, 10.909, 6.684], [6.109, 6.771, 6.577], [6.064, 4.228, 6.595], [2.142, -0.053, 6.541], [2.23, 10.936, 6.711], [2.235, 6.787, 6.619], [2.029, 4.238, 6.617], [-0.125, 3.452, 7.663], [8.449, 10.092, 7.792], [-0.013, 7.497, 7.645], [8.304, 0.913, 7.53], [4.2, 0.766, 7.868], [4.044, 3.309, 7.842], [4.195, 7.595, 8.086], [4.335, 10.208, 8.22], [3.273, 12.612, 9.575], [0.668, 13.438, 9.667], [7.709, 4.221, 10.074], [3.78, 4.17, 10.247], [0.176, 9.978, 10.421], [7.659, 7.122, 10.31], [4.254, 6.706, 10.589], [2.377, 9.257, 11.646], [4.789, 10.823, 11.053], [1.608, 6.709, 11.85], [5.802, 2.843, 11.802], [1.492, 3.78, 11.884], [7.789, 0.659, 11.807], [3.192, 1.494, 12.252], [6.869, 9.602, 12.51], [1.816, 12.578, 12.576], [7.12, 4.948, 13.612], [5.442, 7.178, 13.065], [4.247, 9.817, 13.762], [0.502, 10.389, 14.02], [6.645, 12.7, 14.124], [0.479, 7.274, 14.458], [5.89, 1.888, 14.466], [1.986, 4.258, 14.685], [3.857, 12.389, 14.743], [0.701, 0.3, 15.315], [3.227, 1.662, 15.168], [3.698, 7.675, 15.55], [7.928, 3.132, 15.867], [5.562, 5.543, 15.886], [1.891, 11.129, 16.349], [5.281, 9.6, 16.698], [7.134, 11.423, 16.874], [5.289, 0.064, 17.162], [8.085, 6.676, 17.348], [2.405, 4.959, 17.423], [1.866, 8.024, 17.475], [2.342, 1.903, 18.058], [7.674, 4.725, 18.679], [5.568, 11.462, 18.733], [7.876, 9.456, 18.942], [5.131, 2.935, 18.944], [5.279, 6.774, 18.884], [8.126, 0.025, 18.639], [0.892, 2.83, 20.382], [3.703, 0.001, 19.958], [0.886, 6.844, 20.285], [3.608, 9.513, 19.889], [3.334, 4.936, 20.627], [1.312, 11.589, 20.557], [6.549, 4.792, 21.619], [6.53, 1.374, 21.496], [6.491, 8.172, 21.604], [6.458, 11.606, 21.561], [3.184, 11.54, 22.168], [1.494, 4.868, 22.598], [3.844, 2.859, 22.861], [0.804, 9.785, 23.054], [0.779, -0.106, 23.088], [3.865, 6.793, 23.048], [4.863, 9.616, 24.163], [8.037, 6.872, 24.153], [4.751, -0.061, 24.024], [8.018, 2.859, 24.269], [7.139, 11.579, 24.656], [5.609, 4.687, 24.585]]}, "structure_relaxed_in_r2scan": {"lattice_angstrom": [[8.341, 0.0, 0.0], [0.0, 13.555, 0.0], [0.139, -0.272, 41.299]], "species": ["Si", "Si", "Cd", "S", "Si", "La", "Cd", "Si", "La", "La", "La", "La", "S", "S", "S", "S", "S", "S", "La", "S", "La", "La", "S", "S", "La", "Cd", "Cd", "Cd", "Cd", "S", "S", "S", "Cd", "Cd", "Cd", "Cd", "S", "Cd", "S", "Cd", "S", "Cd", "S", "Cd", "S", "Cd", "S", "Cd", "S", "Cd", "S", "Cd", "S", "Cd", "S", "Cd", "S", "Cd", "S", "Cd", "S", "Cd", "S", "Cd", "S", "Cd", "S", "Cd", "S", "Cd", "S", "Cd", "S", "Cd", "S", "Cd", "S", "Cd", "S", "Cd", "S", "Cd", "S", "Cd", "S", "Cd", "S", "Cd", "S", "Cd", "S", "Cd", "S", "Cd", "S", "Cd", "S", "Cd", "S", "Cd", "S", "Cd", "Cd", "S", "S", "S", "Cd", "S", "Cd", "Cd", "Cd", "S", "S", "S", "La", "Cd", "Cd", "Cd", "S", "La", "La", "S", "S", "Cd", "La", "S", "Cd", "Cd", "S", "La", "La", "S", "S", "S", "S", "La", "Cd", "La", "Cd", "La", "Cd", "Si", "Cd", "Si", "La", "Si", "Si", "Si", "Si", "La", "La", "La", "La", "La", "La", "La", "La", "Si", "Si", "La", "Si", "Si", "La", "Si", "Si", "La", "La", "La", "La", "La", "La", "La", "La", "Si", "Si"], "cartesian_positions_angstrom": [[2.134, 8.534, -16.019], [2.348, 1.879, -15.895], [5.003, 2.748, -15.221], [6.209, 8.226, -15.068], [5.202, 11.901, -14.84], [2.584, 5.286, -14.979], [6.928, 0.593, -14.879], [0.928, 2.705, -14.203], [8.103, 10.181, -14.13], [6.841, 5.639, -13.726], [3.973, 8.918, -13.373], [2.856, 0.141, -13.392], [0.905, 7.114, -13.194], [0.058, 12.936, -13.05], [4.24, 6.161, -12.82], [2.483, 3.034, -12.536], [2.259, 10.781, -12.112], [6.259, 10.154, -11.774], [8.248, 1.782, -11.528], [7.48, 4.451, -11.228], [1.882, 5.427, -11.076], [8.359, 11.661, -10.375], [2.124, 0.2, -10.315], [6.178, 0.116, -10.32], [4.243, 11.5, -10.15], [1.63, 8.63, -9.981], [7.147, 8.352, -10.04], [5.048, 4.798, -10.037], [4.319, 7.623, -9.931], [2.014, 4.112, -8.091], [2.121, 10.945, -8.043], [6.289, 10.97, -7.96], [6.329, 6.762, -7.851], [2.15, 6.691, -7.896], [6.245, 0.094, -7.769], [2.11, 0.096, -7.77], [6.22, 4.199, -7.707], [4.208, 10.108, -6.577], [4.203, 7.603, -6.581], [4.044, 3.518, -6.665], [4.167, 0.883, -6.603], [0.024, 10.102, -6.59], [0.078, 7.587, -6.588], [0.044, 3.481, -6.654], [0.01, 0.847, -6.632], [0.0, 0.003, -4.214], [0.0, 11.004, -4.214], [0.0, 6.781, -4.214], [0.0, 4.226, -4.214], [4.17, 0.003, -4.214], [4.17, 11.004, -4.214], [4.17, 6.781, -4.214], [4.17, 4.226, -4.214], [6.256, 10.169, -3.01], [6.256, 7.615, -3.01], [6.256, 3.392, -3.01], [6.256, 0.837, -3.01], [2.085, 10.169, -3.01], [2.085, 7.615, -3.01], [2.085, 3.392, -3.01], [2.085, 0.837, -3.01], [2.085, 0.003, -0.602], [2.085, 11.004, -0.602], [2.085, 6.781, -0.602], [2.085, 4.226, -0.602], [6.256, 0.003, -0.602], [6.256, 11.004, -0.602], [6.256, 6.781, -0.602], [6.256, 4.226, -0.602], [0.0, 10.169, 0.602], [0.0, 7.615, 0.602], [0.0, 3.392, 0.602], [0.0, 0.837, 0.602], [4.17, 10.169, 0.602], [4.17, 7.615, 0.602], [4.17, 3.392, 0.602], [4.17, 0.837, 0.602], [4.17, 0.003, 3.01], [4.17, 11.004, 3.01], [4.17, 6.781, 3.01], [4.17, 4.226, 3.01], [0.0, 0.003, 3.01], [0.0, 11.004, 3.01], [0.0, 6.781, 3.01], [0.0, 4.226, 3.01], [2.085, 10.169, 4.214], [2.085, 7.615, 4.214], [2.085, 3.392, 4.214], [2.085, 0.837, 4.214], [6.256, 10.169, 4.214], [6.256, 7.615, 4.214], [6.256, 3.392, 4.214], [6.256, 0.837, 4.214], [6.228, -0.157, 6.562], [6.239, 10.88, 6.68], [6.122, 6.771, 6.584], [6.085, 4.224, 6.579], [2.124, -0.11, 6.547], [2.215, 10.898, 6.704], [2.267, 6.801, 6.643], [2.004, 4.251, 6.59], [-0.121, 3.435, 7.698], [8.398, 10.095, 7.769], [0.006, 7.502, 7.603], [8.319, 0.89, 7.553], [4.208, 0.782, 7.758], [4.036, 3.315, 7.776], [4.225, 7.54, 8.113], [4.27, 10.187, 8.39], [3.476, 12.87, 9.723], [0.76, 13.436, 9.694], [7.661, 4.264, 10.055], [3.697, 4.083, 10.166], [0.026, 10.034, 10.37], [7.559, 7.174, 10.242], [4.156, 6.597, 10.644], [2.376, 9.375, 11.31], [4.801, 10.989, 11.207], [1.552, 6.757, 11.762], [5.78, 2.876, 11.791], [1.441, 3.79, 11.876], [7.865, 0.791, 11.794], [3.175, 1.6, 12.344], [6.837, 9.502, 12.554], [1.877, 12.664, 12.622], [7.081, 4.906, 13.673], [5.44, 7.06, 13.092], [4.087, 9.711, 13.711], [0.564, 10.36, 13.941], [6.664, 12.65, 14.017], [0.525, 7.223, 14.424], [5.912, 1.809, 14.394], [1.937, 4.265, 14.706], [3.902, 12.407, 14.787], [0.728, 0.273, 15.24], [3.258, 1.691, 15.214], [3.736, 7.654, 15.64], [7.889, 3.018, 15.887], [5.333, 5.258, 15.871], [1.893, 11.087, 16.3], [5.351, 9.59, 16.703], [7.143, 11.458, 16.82], [5.396, 0.105, 17.133], [8.089, 6.742, 17.387], [2.32, 4.939, 17.466], [1.869, 8.032, 17.508], [2.317, 1.912, 18.062], [7.696, 4.783, 18.748], [5.597, 11.493, 18.712], [7.949, 9.559, 19.013], [5.142, 2.952, 18.976], [5.314, 6.8, 18.838], [8.19, -0.018, 18.662], [0.906, 2.828, 20.449], [3.727, 0.004, 19.974], [0.874, 6.881, 20.337], [3.586, 9.583, 19.888], [3.352, 4.97, 20.683], [1.293, 11.658, 20.669], [6.45, 4.833, 21.661], [6.543, 1.419, 21.588], [6.487, 8.196, 21.627], [6.401, 11.65, 21.588], [3.201, 11.563, 22.23], [1.523, 4.898, 22.648], [3.839, 2.857, 22.911], [0.788, 9.816, 23.141], [0.793, -0.091, 23.242], [3.885, 6.836, 23.157], [4.798, 9.725, 24.307], [8.061, 6.904, 24.212], [4.746, -0.062, 24.11], [8.089, 2.959, 24.365], [7.135, 11.633, 24.751], [5.595, 4.718, 24.662]]}}, {"contact_face": "(100)", "contact_strains_percent": [4.1, -2.7], "area_angstrom2": 113.1, "formula": "Cd52La38S57Si18", "electron_barrier_eV": -0.26, "hole_barrier_eV": 2.42, "interface_energy_J_per_m2": -1.99, "rough_electron_barriers_at_the_semiconductors_upper_and_lower_faces_from_the_field_in_its_middle_eV": [-0.01, -0.5], "depth_of_the_deepest_atom_whose_bonding_differs_from_the_bulks_angstrom": 3.5, "k_mesh": [4, 2, 1], "largest_force_eV_per_angstrom": 0.087, "relaxation_settled": true, "thickest_mixed_layer_angstrom": 5.7, "contact_atoms": 56, "contact_atoms_over_3.6_angstrom_from_the_semiconductors": 19, "structure_from_the_learned_potential": {"lattice_angstrom": [[4.17, 6.778, 0.0], [-12.511, 6.778, 0.0], [1.708, 0.128, 38.873]], "species": ["Si", "Si", "La", "S", "La", "Si", "Si", "La", "Cd", "La", "Cd", "La", "La", "S", "S", "Cd", "S", "Cd", "S", "S", "La", "Cd", "Cd", "S", "La", "Cd", "S", "La", "La", "S", "S", "Cd", "S", "S", "S", "Cd", "Cd", "Cd", "Cd", "S", "Cd", "S", "Cd", "S", "Cd", "S", "Cd", "S", "Cd", "S", "Cd", "S", "Cd", "S", "Cd", "S", "Cd", "S", "Cd", "S", "Cd", "S", "Cd", "S", "Cd", "S", "Cd", "S", "Cd", "S", "Cd", "S", "Cd", "S", "Cd", "S", "Cd", "S", "Cd", "S", "Cd", "S", "Cd", "S", "Cd", "S", "Cd", "S", "Cd", "S", "Cd", "S", "Cd", "S", "Cd", "S", "Cd", "S", "Cd", "S", "Cd", "S", "Cd", "Cd", "S", "Cd", "Cd", "S", "S", "S", "Cd", "Cd", "La", "La", "S", "Cd", "S", "Cd", "S", "S", "S", "La", "S", "La", "S", "La", "La", "La", "La", "Cd", "S", "Si", "La", "Si", "La", "Si", "Si", "Si", "Si", "La", "La", "La", "La", "La", "La", "La", "La", "Si", "Si", "Si", "La", "La", "Si", "Si", "Si", "La", "La", "La", "La", "La", "La", "La", "La", "Si", "Si"], "cartesian_positions_angstrom": [[-4.175, 6.148, -16.262], [-10.54, 10.115, -15.741], [-1.206, 4.499, -15.583], [-2.994, 9.496, -15.397], [-6.607, 7.962, -15.051], [0.216, 7.554, -14.831], [-9.164, 6.002, -14.725], [-7.874, 11.404, -14.092], [1.499, 5.45, -13.939], [-4.83, 4.022, -14.151], [-4.825, 10.407, -13.495], [-2.554, 7.478, -13.275], [-10.843, 8.449, -13.084], [-2.276, 4.613, -12.983], [-8.072, 8.901, -12.742], [-0.689, 1.053, -15.223], [-5.197, 6.697, -12.919], [-9.024, 13.418, -10.976], [-6.757, 3.392, -11.956], [1.549, 4.186, -11.62], [-7.576, 6.239, -11.626], [-6.489, 11.89, -11.301], [2.152, 8.476, -12.867], [-9.928, 7.453, -10.256], [-1.055, 4.208, -10.538], [-3.403, 1.242, -10.463], [-1.833, 7.022, -10.272], [-8.609, 9.894, -9.956], [-3.865, 9.054, -9.67], [-6.381, 7.936, -9.766], [2.095, 4.025, -7.886], [2.245, 6.658, -8.298], [-6.388, 4.016, -7.922], [-6.323, 10.906, -7.995], [-2.066, 4.006, -7.86], [-10.461, 6.707, -7.828], [-1.902, 6.521, -7.614], [-6.297, 6.54, -7.624], [-4.236, 3.252, -6.592], [0.184, 7.5, -6.678], [0.052, 3.233, -6.538], [-0.031, 0.703, -6.668], [-4.316, 10.217, -6.507], [-4.101, 7.583, -6.759], [-8.357, 10.133, -6.499], [-8.368, 7.557, -6.601], [0.0, 6.781, -4.214], [0.0, 4.226, -4.214], [0.0, 0.003, -4.214], [-8.341, 11.004, -4.214], [-4.17, 6.781, -4.214], [-4.17, 4.226, -4.214], [-8.341, 6.781, -4.214], [-4.17, 11.004, -4.214], [-2.085, 3.392, -3.01], [2.085, 7.615, -3.01], [2.085, 3.392, -3.01], [-10.426, 7.615, -3.01], [-6.256, 3.392, -3.01], [-2.085, 7.615, -3.01], [-6.256, 10.169, -3.01], [-6.256, 7.615, -3.01], [2.085, 6.781, -0.602], [2.085, 4.226, -0.602], [-10.426, 6.781, -0.602], [-6.256, 11.004, -0.602], [-2.085, 6.781, -0.602], [-2.085, 4.226, -0.602], [-6.256, 6.781, -0.602], [-6.256, 4.226, -0.602], [0.0, 3.392, 0.602], [0.0, 0.837, 0.602], [-8.341, 10.169, 0.602], [-8.341, 7.615, 0.602], [-4.17, 3.392, 0.602], [0.0, 7.615, 0.602], [-4.17, 10.169, 0.602], [-4.17, 7.615, 0.602], [0.0, 0.003, 3.01], [-8.341, 11.004, 3.01], [-8.341, 6.781, 3.01], [-4.17, 11.004, 3.01], [0.0, 6.781, 3.01], [0.0, 4.226, 3.01], [-4.17, 6.781, 3.01], [-4.17, 4.226, 3.01], [2.085, 3.392, 4.214], [-10.426, 7.615, 4.214], [-6.256, 10.169, 4.214], [-6.256, 7.615, 4.214], [-2.085, 3.392, 4.214], [2.085, 7.615, 4.214], [-6.256, 3.392, 4.214], [-2.085, 7.615, 4.214], [-10.286, 6.833, 6.655], [-6.29, 11.06, 6.559], [-6.348, 6.764, 6.574], [-6.331, 4.187, 6.641], [2.077, 6.652, 6.503], [1.966, 4.13, 6.674], [-2.02, 6.86, 6.632], [-2.132, 4.294, 6.595], [-0.153, 3.288, 7.785], [-4.26, 10.176, 7.765], [-0.029, 0.72, 7.772], [-4.236, 3.46, 7.87], [-8.427, 10.31, 7.935], [-4.25, 7.516, 7.924], [0.142, 7.619, 7.918], [-8.252, 7.677, 8.027], [-3.437, 5.57, 9.645], [-7.43, 11.479, 10.14], [-6.293, 8.124, 10.207], [2.794, 7.318, 10.261], [-4.893, 10.567, 10.21], [-0.975, 6.903, 10.313], [-0.631, 3.246, 10.393], [-4.025, 2.811, 10.701], [-11.276, 6.81, 11.655], [-8.139, 9.501, 12.118], [-3.824, 7.391, 11.881], [-2.919, 10.107, 12.154], [-6.896, 6.091, 12.014], [1.484, 2.788, 12.177], [1.444, 5.619, 12.397], [-2.177, 4.676, 12.526], [-8.918, 7.015, 13.658], [0.231, 7.921, 13.602], [3.91, 5.727, 13.824], [-6.807, 9.346, 14.548], [-4.752, 3.772, 14.204], [-0.996, 2.181, 14.247], [-5.075, 6.599, 14.246], [-4.604, 10.864, 14.537], [0.539, 4.763, 15.245], [-2.129, 6.493, 15.368], [-9.238, 9.974, 15.525], [-7.662, 5.606, 16.146], [2.223, 7.434, 15.977], [1.002, 1.603, 16.66], [-6.34, 11.481, 16.903], [-2.572, 9.492, 16.38], [-2.714, 3.666, 16.459], [-8.053, 8.13, 17.694], [3.098, 5.043, 17.872], [-0.407, 7.14, 17.812], [-4.615, 6.146, 17.792], [0.126, 4.048, 18.272], [-5.121, 9.123, 18.482], [-10.798, 6.615, 19.291], [-1.205, 1.202, 19.07], [-7.838, 5.051, 19.267], [-4.83, 3.286, 19.068], [0.96, 5.533, 20.082], [-6.01, 7.6, 20.142], [-3.084, 8.644, 20.721], [-2.046, 4.491, 20.354], [1.642, 2.647, 20.696], [-6.687, 10.537, 20.841], [0.086, 7.988, 21.639], [-5.319, 5.142, 21.746], [-8.781, 7.35, 21.834], [3.662, 6.047, 21.627], [-4.22, 11.202, 22.46], [-1.238, 2.237, 22.221]]}, "structure_relaxed_in_r2scan": {"lattice_angstrom": [[4.17, 6.778, 0.0], [-12.511, 6.778, 0.0], [1.673, 0.111, 39.007]], "species": ["Si", "Si", "La", "S", "La", "Si", "Si", "La", "Cd", "La", "Cd", "La", "La", "S", "S", "Cd", "S", "Cd", "S", "S", "La", "Cd", "Cd", "S", "La", "Cd", "S", "La", "La", "S", "S", "Cd", "S", "S", "S", "Cd", "Cd", "Cd", "Cd", "S", "Cd", "S", "Cd", "S", "Cd", "S", "Cd", "S", "Cd", "S", "Cd", "S", "Cd", "S", "Cd", "S", "Cd", "S", "Cd", "S", "Cd", "S", "Cd", "S", "Cd", "S", "Cd", "S", "Cd", "S", "Cd", "S", "Cd", "S", "Cd", "S", "Cd", "S", "Cd", "S", "Cd", "S", "Cd", "S", "Cd", "S", "Cd", "S", "Cd", "S", "Cd", "S", "Cd", "S", "Cd", "S", "Cd", "S", "Cd", "S", "Cd", "S", "Cd", "Cd", "S", "Cd", "Cd", "S", "S", "S", "Cd", "Cd", "La", "La", "S", "Cd", "S", "Cd", "S", "S", "S", "La", "S", "La", "S", "La", "La", "La", "La", "Cd", "S", "Si", "La", "Si", "La", "Si", "Si", "Si", "Si", "La", "La", "La", "La", "La", "La", "La", "La", "Si", "Si", "Si", "La", "La", "Si", "Si", "Si", "La", "La", "La", "La", "La", "La", "La", "La", "Si", "Si"], "cartesian_positions_angstrom": [[-4.094, 6.165, -16.201], [-10.424, 10.157, -15.691], [-1.136, 4.493, -15.606], [-2.895, 9.546, -15.468], [-6.558, 7.912, -15.033], [0.274, 7.568, -14.886], [-9.114, 5.924, -14.734], [-7.804, 11.323, -14.193], [1.581, 5.466, -13.887], [-4.735, 3.955, -14.112], [-4.795, 10.307, -13.47], [-2.632, 7.534, -13.37], [-10.907, 8.447, -13.049], [-2.167, 4.728, -13.042], [-8.111, 8.884, -12.724], [-0.696, 1.129, -15.263], [-5.199, 6.591, -12.904], [-9.069, 13.244, -11.11], [-6.69, 3.411, -11.967], [1.446, 4.123, -11.552], [-7.615, 6.213, -11.672], [-6.444, 11.746, -11.227], [2.109, 8.438, -12.871], [-10.033, 7.407, -10.267], [-1.215, 4.147, -10.52], [-3.615, 1.652, -10.434], [-1.89, 7.059, -10.265], [-8.652, 9.811, -9.949], [-3.934, 9.143, -9.778], [-6.413, 7.896, -9.786], [2.137, 4.044, -7.867], [2.254, 6.766, -8.461], [-6.4, 4.008, -7.94], [-6.302, 10.886, -7.991], [-2.065, 4.075, -7.767], [-10.49, 6.688, -7.816], [-1.921, 6.603, -7.663], [-6.312, 6.537, -7.66], [-4.24, 3.249, -6.629], [0.174, 7.51, -6.662], [0.086, 3.248, -6.572], [-0.051, 0.715, -6.653], [-4.297, 10.184, -6.521], [-4.133, 7.575, -6.727], [-8.333, 10.147, -6.519], [-8.382, 7.555, -6.598], [0.0, 6.781, -4.214], [0.0, 4.226, -4.214], [0.0, 0.003, -4.214], [-8.341, 11.004, -4.214], [-4.17, 6.781, -4.214], [-4.17, 4.226, -4.214], [-8.341, 6.781, -4.214], [-4.17, 11.004, -4.214], [-2.085, 3.392, -3.01], [2.085, 7.615, -3.01], [2.085, 3.392, -3.01], [-10.426, 7.615, -3.01], [-6.256, 3.392, -3.01], [-2.085, 7.615, -3.01], [-6.256, 10.169, -3.01], [-6.256, 7.615, -3.01], [2.085, 6.781, -0.602], [2.085, 4.226, -0.602], [-10.426, 6.781, -0.602], [-6.256, 11.004, -0.602], [-2.085, 6.781, -0.602], [-2.085, 4.226, -0.602], [-6.256, 6.781, -0.602], [-6.256, 4.226, -0.602], [0.0, 3.392, 0.602], [0.0, 0.837, 0.602], [-8.341, 10.169, 0.602], [-8.341, 7.615, 0.602], [-4.17, 3.392, 0.602], [0.0, 7.615, 0.602], [-4.17, 10.169, 0.602], [-4.17, 7.615, 0.602], [0.0, 0.003, 3.01], [-8.341, 11.004, 3.01], [-8.341, 6.781, 3.01], [-4.17, 11.004, 3.01], [0.0, 6.781, 3.01], [0.0, 4.226, 3.01], [-4.17, 6.781, 3.01], [-4.17, 4.226, 3.01], [2.085, 3.392, 4.214], [-10.426, 7.615, 4.214], [-6.256, 10.169, 4.214], [-6.256, 7.615, 4.214], [-2.085, 3.392, 4.214], [2.085, 7.615, 4.214], [-6.256, 3.392, 4.214], [-2.085, 7.615, 4.214], [-10.274, 6.796, 6.668], [-6.287, 11.034, 6.552], [-6.336, 6.762, 6.591], [-6.353, 4.194, 6.617], [2.101, 6.63, 6.503], [1.958, 4.108, 6.656], [-2.003, 6.821, 6.644], [-2.182, 4.264, 6.602], [-0.176, 3.274, 7.774], [-4.251, 10.149, 7.799], [-0.017, 0.71, 7.746], [-4.308, 3.442, 7.972], [-8.436, 10.333, 7.966], [-4.246, 7.51, 7.898], [0.166, 7.585, 7.85], [-8.257, 7.681, 7.995], [-3.246, 5.607, 9.628], [-7.359, 11.464, 10.156], [-6.288, 8.115, 10.218], [2.743, 7.327, 10.213], [-4.88, 10.572, 10.224], [-0.966, 7.152, 10.31], [-0.626, 3.216, 10.359], [-4.022, 3.017, 10.764], [-11.322, 6.787, 11.613], [-8.164, 9.568, 12.053], [-3.899, 7.414, 11.765], [-2.892, 10.056, 12.255], [-6.902, 6.037, 11.985], [1.471, 2.762, 12.205], [1.314, 5.637, 12.348], [-2.003, 4.755, 12.564], [-8.876, 6.959, 13.701], [0.295, 8.025, 13.657], [3.813, 5.788, 13.78], [-6.801, 9.432, 14.423], [-4.798, 3.801, 14.408], [-0.953, 2.196, 14.282], [-5.053, 6.64, 14.168], [-4.536, 10.819, 14.592], [0.537, 4.814, 15.207], [-2.12, 6.538, 15.287], [-9.247, 9.935, 15.424], [-7.661, 5.601, 16.216], [2.216, 7.469, 16.031], [1.034, 1.574, 16.651], [-6.327, 11.46, 16.945], [-2.618, 9.414, 16.492], [-2.636, 3.698, 16.515], [-8.096, 8.175, 17.735], [3.009, 4.971, 17.808], [-0.363, 7.122, 17.797], [-4.796, 6.132, 17.804], [0.077, 4.017, 18.282], [-5.142, 9.114, 18.564], [-10.754, 6.64, 19.348], [-1.146, 1.123, 19.108], [-7.798, 5.038, 19.318], [-4.839, 3.287, 19.193], [0.955, 5.545, 20.096], [-6.061, 7.604, 20.214], [-3.105, 8.635, 20.854], [-2.053, 4.497, 20.456], [1.61, 2.661, 20.728], [-6.689, 10.574, 20.844], [0.094, 7.949, 21.723], [-5.308, 5.149, 21.837], [-8.73, 7.401, 21.992], [3.625, 6.007, 21.735], [-4.191, 11.211, 22.464], [-1.204, 2.217, 22.266]]}}, {"contact_face": "(103)", "contact_strains_percent": [3.5, -2.7], "area_angstrom2": 113.1, "formula": "Cd57La37S62Si21", "electron_barrier_eV": -0.17, "hole_barrier_eV": 2.34, "interface_energy_J_per_m2": -1.84, "rough_electron_barriers_at_the_semiconductors_upper_and_lower_faces_from_the_field_in_its_middle_eV": [-0.4, 0.06], "k_mesh": [4, 2, 1], "largest_force_eV_per_angstrom": 0.107, "relaxation_settled": true, "thickest_mixed_layer_angstrom": 4.4, "contact_atoms": 58, "contact_atoms_over_3.6_angstrom_from_the_semiconductors": 25, "structure_from_the_learned_potential": {"lattice_angstrom": [[-8.341, 0.0, 0.0], [-4.17, -13.555, 0.0], [-1.85, 3.691, 41.001]], "species": ["Si", "Si", "La", "Si", "Si", "La", "La", "La", "Cd", "La", "S", "S", "Cd", "La", "Cd", "Cd", "S", "S", "S", "La", "S", "La", "S", "Cd", "La", "S", "S", "Cd", "Cd", "Cd", "Cd", "S", "S", "S", "S", "Cd", "Cd", "Cd", "Cd", "S", "Cd", "S", "Cd", "S", "Cd", "S", "Cd", "S", "Cd", "S", "Cd", "S", "Cd", "S", "Cd", "S", "Cd", "S", "Cd", "S", "Cd", "S", "Cd", "S", "Cd", "S", "Cd", "S", "Cd", "S", "Cd", "S", "Cd", "S", "Cd", "S", "Cd", "S", "Cd", "S", "Cd", "S", "Cd", "S", "Cd", "S", "Cd", "S", "Cd", "S", "Cd", "S", "Cd", "S", "Cd", "S", "Cd", "S", "Cd", "S", "Cd", "S", "Cd", "S", "Cd", "Cd", "Cd", "S", "S", "S", "Cd", "S", "S", "S", "Cd", "Cd", "Cd", "S", "Cd", "S", "S", "S", "La", "La", "La", "S", "La", "S", "Cd", "Cd", "S", "S", "S", "La", "Si", "Cd", "Si", "La", "La", "S", "Cd", "Si", "La", "La", "Si", "Si", "La", "Si", "Si", "La", "La", "Si", "La", "La", "Si", "La", "Si", "La", "La", "Si", "La", "La", "Si", "La", "Si", "La", "La", "Si", "La", "La", "Si", "La", "Si", "La", "La", "Si", "La"], "cartesian_positions_angstrom": [[-6.877, -4.31, -16.49], [-3.159, -8.742, -15.759], [-6.518, -7.133, -15.291], [-9.707, -7.294, -15.074], [-10.63, -12.975, -14.86], [-4.951, -11.208, -14.752], [-5.07, -2.922, -14.448], [-9.318, -4.317, -14.305], [-1.856, -1.012, -14.246], [-9.041, -10.145, -14.213], [-4.197, -5.497, -13.742], [-6.354, -9.149, -13.395], [-8.464, -13.244, -13.187], [-3.535, -8.026, -12.579], [-8.798, -6.915, -12.578], [-6.476, -5.513, -12.139], [-3.919, -10.878, -11.963], [-1.594, -2.656, -12.042], [-5.944, -2.353, -11.91], [-7.901, -0.285, -11.815], [-9.123, -9.208, -11.461], [-6.465, -10.19, -10.68], [-5.243, -7.546, -10.392], [-9.424, -5.041, -10.473], [-3.652, -1.721, -10.246], [-6.019, -13.033, -10.153], [-9.81, -13.002, -10.172], [-3.987, -5.162, -9.936], [-10.596, -10.623, -9.932], [-6.78, -4.081, -9.749], [-1.971, -6.616, -8.16], [-2.112, -2.534, -7.868], [-6.422, -9.556, -7.85], [-6.173, -2.528, -7.787], [-10.561, -9.259, -7.861], [-6.163, -7.006, -7.854], [-10.374, -13.555, -7.699], [-1.973, 0.021, -7.601], [-4.276, -10.085, -6.594], [-4.064, -12.642, -6.582], [-8.532, -10.144, -6.573], [-8.294, -12.689, -6.581], [-8.34, -3.416, -6.613], [-8.237, -5.995, -6.707], [-4.111, -3.48, -6.55], [-4.102, -6.027, -6.697], [-8.341, -6.774, -4.214], [-8.341, -9.329, -4.214], [-4.17, -6.774, -4.214], [-4.17, -9.329, -4.214], [-8.341, -13.552, -4.214], [-4.17, -2.551, -4.214], [-4.17, -13.552, -4.214], [-8.341, -2.551, -4.214], [-10.426, -10.163, -3.01], [-10.426, -12.718, -3.01], [-6.256, -10.163, -3.01], [-6.256, -12.718, -3.01], [-6.256, -3.386, -3.01], [-6.256, -5.94, -3.01], [-2.085, -3.386, -3.01], [-2.085, -5.94, -3.01], [-6.256, -6.774, -0.602], [-6.256, -9.329, -0.602], [-2.085, -6.774, -0.602], [-10.426, -9.329, -0.602], [-6.256, -13.552, -0.602], [-2.085, -2.551, -0.602], [-10.426, -13.552, -0.602], [-6.256, -2.551, -0.602], [-8.341, -10.163, 0.602], [-8.341, -12.718, 0.602], [-4.17, -10.163, 0.602], [-4.17, -12.718, 0.602], [-4.17, -3.386, 0.602], [-4.17, -5.94, 0.602], [-8.341, -3.386, 0.602], [-8.341, -5.94, 0.602], [-4.17, -6.774, 3.01], [-4.17, -9.329, 3.01], [-8.341, -6.774, 3.01], [-8.341, -9.329, 3.01], [-4.17, -13.552, 3.01], [-8.341, -2.551, 3.01], [-8.341, -13.552, 3.01], [-4.17, -2.551, 3.01], [-6.256, -10.163, 4.214], [-6.256, -12.718, 4.214], [-10.426, -10.163, 4.214], [-10.426, -12.718, 4.214], [-2.085, -3.386, 4.214], [-2.085, -5.94, 4.214], [-6.256, -3.386, 4.214], [-6.256, -5.94, 4.214], [-2.168, -6.752, 6.614], [-10.509, -9.328, 6.614], [-6.133, -6.739, 6.601], [-6.127, -9.317, 6.606], [-10.533, -13.632, 6.583], [-6.192, -2.611, 6.691], [-6.278, -13.609, 6.513], [-2.033, -2.598, 6.662], [-8.318, -10.169, 7.488], [-8.394, -12.701, 7.625], [-4.156, -10.36, 7.81], [-8.27, -3.506, 7.81], [-4.101, -3.267, 7.987], [-8.316, -6.034, 7.716], [-4.148, -5.862, 7.987], [-4.28, -12.923, 8.02], [-1.525, -0.808, 9.62], [-3.686, -1.953, 10.249], [-8.093, -9.443, 9.947], [-3.918, -9.552, 10.259], [-9.053, -12.708, 10.111], [-8.064, -6.822, 10.06], [-4.266, -7.008, 10.261], [-8.473, -2.895, 10.309], [-6.099, -10.47, 11.056], [-1.932, -6.61, 11.418], [-5.31, -12.766, 11.94], [-6.215, -6.143, 11.572], [-9.98, -9.991, 11.961], [-7.155, -0.979, 11.899], [-2.364, -3.836, 12.194], [-5.112, -2.782, 13.109], [-7.757, -13.762, 13.112], [-7.194, -10.056, 13.426], [-9.608, -6.727, 13.92], [-6.807, -7.482, 13.673], [-10.29, -12.448, 13.782], [-2.83, -9.081, 14.517], [-0.465, -2.238, 13.747], [-7.083, -4.338, 14.9], [-4.036, -2.953, 15.062], [-4.2, -6.252, 14.304], [-2.317, -4.73, 15.321], [-4.756, -11.218, 14.808], [-8.915, -10.477, 15.671], [-7.215, -12.823, 15.734], [-8.21, -7.245, 16.249], [-5.613, -6.897, 16.372], [-1.459, -1.724, 16.375], [-5.46, -0.774, 16.833], [-3.853, -12.796, 17.162], [-9.279, -4.8, 17.332], [-4.191, -4.272, 17.72], [-5.999, -9.076, 17.391], [-7.367, -3.293, 17.909], [-2.833, -7.546, 17.327], [-6.592, -11.942, 18.441], [-8.342, -9.113, 18.552], [-6.919, -6.224, 18.91], [-10.925, -10.982, 19.059], [-3.17, -1.454, 19.111], [0.195, -0.82, 19.716], [-9.091, -13.458, 19.89], [-1.487, -3.835, 20.137], [-5.599, -8.663, 20.487], [-4.117, -5.789, 20.638], [-5.569, -2.897, 20.591], [-9.806, -7.641, 21.053], [-5.037, -11.631, 21.127], [-8.286, -10.884, 21.644], [-3.225, -10.106, 21.987], [-2.562, -0.516, 22.216], [-6.833, -5.221, 22.633], [-8.272, -2.371, 22.632], [-10.92, -13.063, 22.503], [-2.601, -4.36, 23.107], [-7.389, -8.236, 23.164], [-4.191, -7.517, 23.487], [-9.187, -6.724, 24.037], [-5.643, -11.007, 24.22], [-5.525, -2.049, 24.394], [-8.54, -12.618, 24.452], [-9.862, -9.697, 24.589]]}, "structure_relaxed_in_r2scan": {"lattice_angstrom": [[-8.341, 0.0, 0.0], [-4.17, -13.555, 0.0], [-1.82, 3.785, 41.196]], "species": ["Si", "Si", "La", "Si", "Si", "La", "La", "La", "Cd", "La", "S", "S", "Cd", "La", "Cd", "Cd", "S", "S", "S", "La", "S", "La", "S", "Cd", "La", "S", "S", "Cd", "Cd", "Cd", "Cd", "S", "S", "S", "S", "Cd", "Cd", "Cd", "Cd", "S", "Cd", "S", "Cd", "S", "Cd", "S", "Cd", "S", "Cd", "S", "Cd", "S", "Cd", "S", "Cd", "S", "Cd", "S", "Cd", "S", "Cd", "S", "Cd", "S", "Cd", "S", "Cd", "S", "Cd", "S", "Cd", "S", "Cd", "S", "Cd", "S", "Cd", "S", "Cd", "S", "Cd", "S", "Cd", "S", "Cd", "S", "Cd", "S", "Cd", "S", "Cd", "S", "Cd", "S", "Cd", "S", "Cd", "S", "Cd", "S", "Cd", "S", "Cd", "S", "Cd", "Cd", "Cd", "S", "S", "S", "Cd", "S", "S", "S", "Cd", "Cd", "Cd", "S", "Cd", "S", "S", "S", "La", "La", "La", "S", "La", "S", "Cd", "Cd", "S", "S", "S", "La", "Si", "Cd", "Si", "La", "La", "S", "Cd", "Si", "La", "La", "Si", "Si", "La", "Si", "Si", "La", "La", "Si", "La", "La", "Si", "La", "Si", "La", "La", "Si", "La", "La", "Si", "La", "Si", "La", "La", "Si", "La", "La", "Si", "La", "Si", "La", "La", "Si", "La"], "cartesian_positions_angstrom": [[-6.906, -4.262, -16.503], [-3.127, -8.747, -15.842], [-6.563, -7.089, -15.353], [-9.689, -7.295, -15.137], [-10.586, -12.931, -14.876], [-4.951, -11.176, -14.849], [-5.114, -2.914, -14.498], [-9.333, -4.295, -14.283], [-1.904, -0.979, -14.188], [-8.98, -10.158, -14.344], [-4.121, -5.454, -13.774], [-6.335, -9.114, -13.438], [-8.547, -13.351, -13.216], [-3.532, -8.036, -12.683], [-8.864, -6.879, -12.573], [-6.462, -5.563, -12.212], [-3.983, -10.862, -11.974], [-1.419, -2.572, -11.978], [-5.892, -2.306, -11.924], [-7.873, -0.238, -11.828], [-9.146, -9.263, -11.574], [-6.484, -10.145, -10.709], [-5.245, -7.494, -10.456], [-9.232, -5.067, -10.417], [-3.573, -1.669, -10.316], [-5.978, -12.963, -10.098], [-9.798, -12.982, -10.134], [-3.854, -5.13, -10.002], [-10.604, -10.602, -9.99], [-6.588, -4.061, -9.809], [-1.96, -6.532, -8.195], [-2.148, -2.497, -7.84], [-6.399, -9.49, -7.86], [-6.232, -2.525, -7.748], [-10.545, -9.239, -7.895], [-6.163, -6.923, -7.944], [-10.375, -13.558, -7.708], [-1.967, 0.055, -7.603], [-4.252, -10.05, -6.634], [-4.056, -12.614, -6.553], [-8.516, -10.116, -6.616], [-8.299, -12.665, -6.559], [-8.379, -3.442, -6.65], [-8.225, -6.003, -6.661], [-4.155, -3.479, -6.587], [-4.11, -6.022, -6.671], [-8.341, -6.774, -4.214], [-8.341, -9.329, -4.214], [-4.17, -6.774, -4.214], [-4.17, -9.329, -4.214], [-8.341, -13.552, -4.214], [-4.17, -2.551, -4.214], [-4.17, -13.552, -4.214], [-8.341, -2.551, -4.214], [-10.426, -10.163, -3.01], [-10.426, -12.718, -3.01], [-6.256, -10.163, -3.01], [-6.256, -12.718, -3.01], [-6.256, -3.386, -3.01], [-6.256, -5.94, -3.01], [-2.085, -3.386, -3.01], [-2.085, -5.94, -3.01], [-6.256, -6.774, -0.602], [-6.256, -9.329, -0.602], [-2.085, -6.774, -0.602], [-10.426, -9.329, -0.602], [-6.256, -13.552, -0.602], [-2.085, -2.551, -0.602], [-10.426, -13.552, -0.602], [-6.256, -2.551, -0.602], [-8.341, -10.163, 0.602], [-8.341, -12.718, 0.602], [-4.17, -10.163, 0.602], [-4.17, -12.718, 0.602], [-4.17, -3.386, 0.602], [-4.17, -5.94, 0.602], [-8.341, -3.386, 0.602], [-8.341, -5.94, 0.602], [-4.17, -6.774, 3.01], [-4.17, -9.329, 3.01], [-8.341, -6.774, 3.01], [-8.341, -9.329, 3.01], [-4.17, -13.552, 3.01], [-8.341, -2.551, 3.01], [-8.341, -13.552, 3.01], [-4.17, -2.551, 3.01], [-6.256, -10.163, 4.214], [-6.256, -12.718, 4.214], [-10.426, -10.163, 4.214], [-10.426, -12.718, 4.214], [-2.085, -3.386, 4.214], [-2.085, -5.94, 4.214], [-6.256, -3.386, 4.214], [-6.256, -5.94, 4.214], [-2.161, -6.758, 6.627], [-10.522, -9.332, 6.605], [-6.127, -6.742, 6.623], [-6.106, -9.318, 6.599], [-10.513, -13.635, 6.604], [-6.212, -2.616, 6.677], [-6.255, -13.619, 6.528], [-2.065, -2.608, 6.642], [-8.315, -10.147, 7.488], [-8.367, -12.678, 7.612], [-4.15, -10.376, 7.864], [-8.298, -3.481, 7.853], [-4.128, -3.286, 8.029], [-8.316, -6.015, 7.686], [-4.136, -5.883, 7.98], [-4.256, -12.939, 8.014], [-1.631, -0.809, 9.64], [-3.808, -1.926, 10.221], [-8.156, -9.41, 9.918], [-3.949, -9.571, 10.292], [-9.027, -12.732, 10.116], [-8.092, -6.782, 10.065], [-4.219, -7.022, 10.303], [-8.588, -2.877, 10.292], [-6.187, -10.371, 11.107], [-1.916, -6.574, 11.454], [-5.6, -12.741, 11.804], [-6.196, -6.095, 11.496], [-9.985, -9.963, 12.007], [-7.35, -0.868, 11.848], [-2.574, -3.828, 12.292], [-5.497, -2.593, 12.995], [-7.85, -13.943, 13.231], [-7.205, -9.949, 13.486], [-9.639, -6.737, 13.96], [-6.753, -7.362, 13.69], [-10.351, -12.379, 13.725], [-2.836, -9.104, 14.522], [-0.679, -2.04, 13.709], [-7.126, -4.189, 14.85], [-3.909, -3.148, 15.062], [-4.251, -5.973, 14.414], [-2.115, -4.742, 15.479], [-4.746, -11.318, 14.812], [-8.951, -10.573, 15.705], [-7.242, -12.9, 15.777], [-8.167, -7.273, 16.291], [-5.591, -6.878, 16.482], [-1.452, -1.8, 16.47], [-5.418, -0.898, 17.002], [-3.788, -12.799, 17.165], [-9.232, -4.86, 17.491], [-4.158, -4.36, 17.744], [-5.99, -9.085, 17.385], [-7.331, -3.308, 17.961], [-2.796, -7.655, 17.272], [-6.548, -11.92, 18.482], [-8.352, -9.121, 18.57], [-6.929, -6.204, 19.0], [-10.909, -10.97, 19.127], [-3.096, -1.419, 19.231], [0.226, -0.823, 19.775], [-9.048, -13.437, 19.97], [-1.453, -3.815, 20.22], [-5.506, -8.626, 20.523], [-4.061, -5.769, 20.785], [-5.45, -2.881, 20.664], [-9.775, -7.662, 21.15], [-5.006, -11.602, 21.202], [-8.107, -10.908, 21.758], [-3.194, -10.067, 22.094], [-2.511, -0.486, 22.36], [-6.808, -5.133, 22.791], [-8.25, -2.31, 22.742], [-10.918, -13.032, 22.612], [-2.538, -4.308, 23.223], [-7.342, -8.211, 23.241], [-4.19, -7.512, 23.684], [-9.126, -6.709, 24.144], [-5.601, -10.936, 24.36], [-5.487, -1.946, 24.578], [-8.506, -12.559, 24.566], [-9.803, -9.688, 24.657]]}}], "notes_on_the_results": {"notes": ["in cells 2 and 3 the two interfaces together are rich in the semiconductor's anions, as the search could choose among a face's endings and add atoms; a real contact with fewer to draw on could have another barrier", "at electron barriers under 0.18 eV the Fermi level is inside r²SCAN's own conduction band, whose electrons may hold the barrier up", "in all of its cells the two crystals have mixed, so the interface isn't abrupt: the barrier there is that of the mixed layer found, and not of the contact's own crystal and face, and the interface energy includes the heat of that reaction, as far as this thin cell and short search let it go", "the search could add or remove atoms at the chemical potentials given, as if from a reservoir, and the interface energy includes what that gained; had the two crystals been their only source, with pure elements left over, the same cells would give −1.52 J/m², or less if those elements reacted in turn", "the calculated gap is 0.2 to 0.4 eV narrower than the measured one"]}, "run_times": ["structure search with the learned potential PET-MAD, 3 runs (165 to 177 atoms): 1,058 to 1,299 s each on 16 vCPUs (AMD EPYC).", "r²SCAN relaxation in our DFT code, 3 runs (165 to 177 atoms): 685 to 838 s each on 16 vCPUs (AMD EPYC, Intel Xeon).", "r²SCAN single point in our DFT code (175 atoms): 578 s on 60 vCPUs (Intel Xeon).", "r²SCAN single point in our DFT code (165 atoms): 254 s on 16 vCPUs (AMD EPYC).", "r²SCAN single point in our DFT code (177 atoms): 218 s on 60 vCPUs (AMD EPYC)."]}